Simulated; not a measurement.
{"formula": "Ru6GaAl5", "space_group": "Immm", "property": "Mössbauer parameters", "of": {"nucleus": "99Ru"}, "method": {"name": "r²SCAN", "program": "dft", "known_error": "In our tests its isomer shifts missed 11 measured ones by 0.06 mm/s on average, of a range of 1.9."}, "notes": ["The parameters are for atoms at rest. Velocities are for the γ ray of 89.4 keV. The coupling is eQVzz, for the excited level's tabulated quadrupole moment Q of +231 mb (Stone, IAEA, INDC(NDS)-0833, 2021). A site's number counts its element's sites in the structure's order.", "The isomer shift is against Ru metal, from the density at the nucleus by a straight line that is fitted to the measured shifts of 11 sites. Four of those are complex ions, which we calculated in salts of our own choice. We haven't compared this nucleus's calculated couplings with measured ones."], "caution": "Some of these results are doubtful; see the notes after them.", "structure": {"cell": {"a": 4.221, "b": 5.969, "c": 12.662}, "sites": [["Ru", "4g", 0, 0.2483, 0], ["Ru", "8l", 0, 0.2508, 0.3338], ["Ga", "2b", 0, 0.5, 0.5], ["Al", "2c", 0.5, 0.5, 0], ["Al", "4i", 0, 0, 0.1688], ["Al", "4j", 0.5, 0, 0.3336]], "relaxed_in": "r²SCAN", "starting_structure": "a calculated one from the Alexandria database"}, "values": {"sites": {"Ru1": {"isomer_shift_mm_per_s": -0.43, "quadrupole_coupling_mm_per_s": -0.05}, "Ru2": {"isomer_shift_mm_per_s": -0.41, "quadrupole_coupling_mm_per_s": 0.04}}, "mean_isomer_shift_mm_per_s": -0.41}, "ground_state": {"method": "r²SCAN", "program": "dft", "energy_above_hull_meV_per_atom": 0, "magnetic_order": "none"}, "notes_on_the_results": {"notes": ["At Ru1, a coarser mesh of k-points changes the quadrupole coupling by 0.02 mm/s.", "So its gradient, in 10²¹ V/m², isn't given as a value: Vzz = −0.66 along c and η = 0.28.", "At Ru2, a coarser mesh of k-points changes the quadrupole coupling by 0.02 mm/s.", "So its gradient, in 10²¹ V/m², isn't given as a value: Vzz = +0.55 along its bonds to Al and Ga and η = 0.12.", "By Löwdin's projections, Ru1's d orbitals hold 7.57 electrons, and dxy + dx²−y² − (dxz + dyz)/2 − dz² is −0.03, with z along the axis of Vzz; Ru2's d orbitals hold 7.59 electrons, and dxy + dx²−y² − (dxz + dyz)/2 − dz² is +0.03, with z along the axis of Vzz. These counts move charge from anions to cations, so they compare only between sites with like neighbours, and to about 0.03 electron. A positive imbalance makes Vzz more positive, but uneven p orbitals, which aren't counted, often outweigh it."]}, "run_times": {"this_property": ["r²SCAN single point with electric field gradients (12 atoms, 1,125 k-points): 11 s on 16 vCPUs (AMD EPYC).", "r²SCAN single point with electric field gradients (12 atoms, 540 k-points): 16 s on 4 vCPUs (AMD EPYC).", "r²SCAN single point (12 atoms, 540 k-points): 21 s on 4 vCPUs (AMD EPYC).", "Together these used 5.4 vCPU-minutes."]}}